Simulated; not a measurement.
{"formula": "K2MgH4", "space_group": "I4/mmm", "property": "phonon spectrum", "method": {"name": "harmonic phonons by finite displacements in r²SCAN", "program": "The DFT code for the forces and phonopy 4.13 for the interpolation, with our own scripts for the force constants and sums", "known_error": "In our tests of r²SCAN on insulators without moments, the highest optical frequency at Γ, without any longitudinal shift, was typically 1.3% from the measured one (91 crystals) and the entropy at 298 K 1.2% (62), with nine in ten within about 6 and 4%, but one soft polar mode was 30% too low."}, "notes": ["The force constants are from frozen waves at 14 distinct wavevectors, on a superlattice that is at least 21 Å across.", "The LO–TO splitting is from Born charges and ε∞ found by perturbation theory with r²SCAN.", "The optical frequencies at Γ are without the shift of the longitudinal modes.", "The sums over the modes are given whether or not the crystal survives to each temperature, and leave out anharmonicity and thermal expansion.", "An instability between the calculated wavevectors could be missed, as could a weak one to a uniform strain.", "The Debye temperature is that of a Debye spectrum with the same mean frequency, and can lie far from the usual one, which rests on the sound waves.", "The dispersion's lines are in the reciprocal axes of the conventional cell, and run from Γ up to the wave that doubles the primitive cell. A point with * is interpolated, which is least sure for the lowest branches, and can make a real mode imaginary. At ζ = 0 the longitudinal modes have their shift for that direction.", "Wavevectors q are in the reciprocal axes of the conventional cell.", "The remaining notes are on the crystal's structure and ground state.", "The gap in r²SCAN is typically 20 to 30% too narrow, by our tests."], "structure": {"cell": {"a": 4.009, "c": 13.529}, "sites": [["K", "4e", 0, 0, 0.3558], ["Mg", "2a", 0, 0, 0], ["H", "4c", 0, 0.5, 0], ["H", "4e", 0, 0, 0.1479]], "relaxed_in": "r²SCAN", "starting_structure": "a measured one, of the deuterated compound, from the Crystallography Open Database"}, "values": {"has_imaginary_modes": false, "highest_frequency_cm-1": 1358, "optical_frequencies_at_gamma_cm-1": [113, 113, 154, 193, 193, 201, 585, 585, 644, 644, 662, 662, 715, 722, 991, 1036, 1187, 1187], "highest_longitudinal_frequency_at_gamma_cm-1": 1249, "frequencies_at_zone_boundary_cm-1": {"q = (0, 0, 1)": [52, 52, 99, 103, 103, 132, 193, 193, 202, 601, 601, 625, 625, 665, 665, 722, 920, 1045, 1074, 1187, 1187], "q = (1/2, 0, 1/2)": [109, 110, 111, 114, 124, 152, 197, 232, 258, 512, 609, 653, 678, 705, 721, 843, 862, 907, 976, 1172, 1286], "q = (1/2, 1/2, 0)": [112, 115, 126, 129, 133, 143, 254, 281, 284, 465, 468, 513, 684, 724, 827, 838, 848, 887, 929, 1013, 1358]}, "dispersion_cm-1": {"(ζ, 0, 0)": {"ζ = 0": [0, 0, 0, 113, 113, 154, 193, 196, 201, 585, 644, 644, 649, 662, 715, 722, 892, 991, 1036, 1187, 1249], "ζ = 1/4*": [70, 79, 104, 112, 117, 137, 195, 216, 231, 569, 597, 650, 667, 682, 710, 799, 884, 969, 980, 1179, 1271], "ζ = 1/2*": [107, 109, 111, 116, 127, 151, 197, 232, 258, 512, 610, 653, 684, 705, 716, 832, 867, 914, 973, 1172, 1286], "ζ = 3/4*": [81, 90, 97, 105, 136, 140, 195, 209, 225, 540, 604, 639, 668, 685, 733, 742, 896, 968, 1007, 1180, 1264], "ζ = 1": [52, 52, 99, 103, 103, 132, 193, 193, 202, 601, 601, 625, 625, 665, 665, 722, 920, 1045, 1074, 1187, 1187]}, "(ζ, ζ, 0)": {"ζ = 0": [0, 0, 0, 113, 113, 154, 193, 196, 201, 585, 644, 644, 649, 662, 715, 722, 892, 991, 1036, 1187, 1249], "ζ = 1/8*": [46, 48, 85, 112, 119, 142, 204, 209, 209, 595, 610, 616, 645, 677, 744, 754, 888, 985, 999, 1168, 1275], "ζ = 1/4*": [85, 90, 111, 121, 130, 141, 226, 233, 238, 560, 562, 594, 625, 721, 786, 797, 878, 930, 967, 1115, 1316], "ζ = 3/8*": [105, 111, 120, 121, 140, 145, 242, 264, 270, 508, 516, 525, 663, 730, 812, 828, 867, 886, 943, 1048, 1347], "ζ = 1/2": [112, 115, 126, 129, 133, 143, 254, 281, 284, 465, 468, 513, 684, 724, 827, 838, 848, 887, 929, 1013, 1358]}, "(0, 0, ζ)": {"ζ = 0": [0, 0, 0, 113, 113, 154, 193, 193, 212, 585, 585, 644, 644, 662, 662, 722, 919, 1036, 1084, 1187, 1187], "ζ = 1/4*": [19, 19, 32, 112, 112, 152, 193, 193, 211, 588, 588, 642, 642, 662, 662, 722, 920, 1037, 1083, 1187, 1187], "ζ = 1/2*": [36, 36, 62, 109, 109, 147, 193, 193, 208, 594, 594, 635, 635, 664, 664, 722, 920, 1040, 1079, 1187, 1187], "ζ = 3/4*": [48, 48, 87, 105, 105, 138, 193, 193, 204, 600, 600, 628, 628, 665, 665, 722, 920, 1043, 1075, 1187, 1187], "ζ = 1": [52, 52, 99, 103, 103, 132, 193, 193, 202, 601, 601, 625, 625, 665, 665, 722, 920, 1045, 1074, 1187, 1187]}}, "density_of_states": {"bin_width_cm-1": 100, "percent_of_modes": [5, 25, 13, 0, 1, 8, 12, 8, 10, 7, 3, 3, 2, 3]}, "mean_frequency_cm-1": 534, "mean_frequency_by_element_cm-1": {"K": 123, "Mg": 242, "H": 813}, "debye_temperature_of_the_mean_frequency_K": 1025, "widest_gap_cm-1": 181, "branch_groups": [{"branches": 6, "range_cm-1": [0, 154], "kinetic_energy_percent": {"K": 94}}, {"branches": 3, "range_cm-1": [193, 284], "kinetic_energy_percent": {"Mg": 83, "K": 13}}, {"branches": 12, "range_cm-1": [465, 1358], "kinetic_energy_percent": {"H": 99}}], "zero_point_energy_meV_per_atom": 99.4, "vibrational_free_energy_meV_per_atom": {"50 K": 99, "100 K": 97, "200 K": 89, "298 K": 74, "600 K": 0, "1000 K": -148}, "vibrational_entropy_J_per_K_mol_atoms": {"50 K": 1.4, "100 K": 5.2, "200 K": 11.6, "298 K": 16.9, "600 K": 29.6, "1000 K": 41.0}, "isochoric_heat_capacity_J_per_K_mol_atoms": {"50 K": 3.4, "100 K": 7.3, "200 K": 11.6, "298 K": 15.1, "600 K": 20.9, "1000 K": 23.3}, "isochoric_specific_heat_at_298_K_J_per_g_K": 0.99, "mean_on_site_force_constant_N_per_m": {"K": 39, "Mg": 108, "H": 43}, "rms_displacement_along_one_axis_at_298_K_Å": {"K": 0.129, "Mg": 0.105, "H": 0.172}, "rms_displacement_along_one_axis_at_0_K_Å": {"K": 0.062, "Mg": 0.059, "H": 0.152}, "rms_displacement_by_axis_at_298_K_Å": {"K": {"c": 0.128, "perpendicular to c": 0.129}, "Mg": {"c": 0.11, "perpendicular to c": 0.102}, "H": {"c": 0.171, "perpendicular to c": 0.173}}}, "ground_state": {"method": "r²SCAN", "program": "dft", "energy_above_hull_meV_per_atom": 0, "magnetic_order": "none"}, "notes_on_the_results": {"notes": ["The zone's boundary is listed only where a wave doubles the cell. The softest mode there has 73% of its kinetic energy on K and 24% on Mg, and moves the atoms mostly perpendicular to c."]}, "run_times": {"this_property": ["r²SCAN single point, 25 runs: from 7 s (7 atoms, 144 k-points) to 19 s (14 atoms, 72 k-points) on 4 vCPUs (AMD EPYC), summing to 6.7 min.", "r²SCAN single point, 62 runs: from 6 s (21 atoms, 48 k-points) to 17 s (42 atoms, 24 k-points) on 16 vCPUs (AMD EPYC), summing to 12 min.", "r²SCAN DFPT permittivity and Born charges with their ground state (7 atoms, 100 k-points, further k-points of its own for the field's response): 11 s on 4 vCPUs (AMD EPYC).", "phonopy, phonon spectrum and thermal properties from given force constants (7 atoms): 3 s on 4 vCPUs (AMD EPYC).", "phonopy, phonon density of states from given force constants (7 atoms): 3 s on 4 vCPUs (AMD EPYC).", "phonopy, phonon dispersion from given force constants (7 atoms): 2 s on 4 vCPUs (AMD EPYC).", "Together these used 3.7 vCPU-hours."]}}